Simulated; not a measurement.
{"formula": "TiCrC", "space_group": "P-62m", "property": "surface energy and work function", "of": {"face": "(1 1 -2 0)", "terminations": ["Cr, with 2 Ti at 0.26 Å beneath it as cut", "2 Cr, with 3 C at 0.73 Å beneath it as cut"]}, "method": {"name": "r²SCAN on a slab", "program": "dft", "known_error": "In our r²SCAN tests on four faces of Fe and Ni, work functions were 0.25 to 1.0 eV too low, and Fe's mean surface energy matched measurement; other magnets' are untested."}, "notes": ["The slab was started in the crystal's magnetic order, and no other was tried at the face.", "The surface stress is rough: in our test on one face of a metal, it went from 0.8 to 1.9 N/m with the mesh and the thickness.", "The moments are sizes, for each element's outermost atoms, however deep those lie. Each is within a sphere whose radius is about 0.4 of its atom's shortest bond, so a change in that bond at the face changes the value by that alone.", "The cut breaks 32.2 Ti–Cr (2.52 to 2.60 Å), 16.1 Ti–C (2.34 to 2.41 Å), 12.9 Cr–C (2.25 Å) and 12.9 Ti–Ti (3.08 Å) bonds per nm², for the two new faces together.", "The slab's two sides differ, so its energy and stress are their means, and any pair of numbers is in the order of the terminations.", "The slab is bare and stoichiometric. A learned potential (PET-OMat) chose its cut and starting positions, from which r²SCAN relaxed it, with its middle held. A reconstruction may have been missed, and no other thickness was tried.", "The remaining notes are on the crystal's structure and ground state.", "r²SCAN can give a metal moments that are too large, or that the real one lacks, and can choose the wrong order."], "values": {"mean_surface_energy_J_per_m2": 2.47, "work_function_eV": [4.44, 3.5], "mean_tensile_surface_stress_averaged_over_directions_N_per_m": 4.5, "outer_atoms_move_out_from_slab_middle_A": [{"Cr": 0.27}, {"Cr": 0.06}], "moment_within_spheres_of_topmost_atoms_μB": [{"Cr": 2.78}, {"Cr": 2.9}], "their_moment_within_spheres_in_the_crystal_μB": [{"Cr": 1.37}, {"Cr": 1.37}]}, "structure": {"cell": {"a": 5.886, "c": 3.047}, "sites": [["Ti", "3f", 0.4095, 0, 0], ["Cr", "3g", 0.7516, 0, 0.5], ["C", "1a", 0, 0, 0], ["C", "2d", "1/3", "2/3", 0.5]], "relaxed_in": "r²SCAN", "starting_structure": "a guess, made by putting other elements into a known structure and scaling its cell", "slab": {"atoms": 36, "thickness_A": 11.8, "surface_cell": {"a": 3.05, "b": 10.2, "gamma": 90.0}}}, "ground_state": {"method": "r²SCAN", "program": "dft", "energy_above_hull_meV_per_atom": 300, "magnetic_order": "ferromagnetic"}, "run_times": {"this_property": ["The learned potential PET-OMat, first guess at the structure, which DFT may not use (9 atoms): 11 s on 4 vCPUs (Intel Xeon).", "The learned potential PET-OMat, screening and relaxations of candidate slabs, 3 runs (at most 96 atoms): from 28 s (1 face) to 2.4 min (10 faces) on 16 vCPUs, summing to 4.8 min.", "r²SCAN relaxation in a fixed cell, 3 runs (spin-polarised, cell with vacuum): from 76 s (36 atoms, 49 k-points, 10 steps) to 1.8 min (36 atoms, 48 k-points, 5 steps) on 16 vCPUs, summing to 4.8 min.", "r²SCAN single point, 6 runs (spin-polarised): from 22 s (9 atoms, 2,200 k-points) to 2.9 min (36 atoms, 108 k-points, cell with vacuum) on 16 vCPUs (AMD EPYC), summing to 7.0 min.", "Together these used 4.4 vCPU-hours.", "These runs were for 3 cuts of its faces together."]}}